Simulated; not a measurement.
{"formula": "CuNb2O6", "space_group": "C2/m", "property": "orbital make-up of the electronic states", "method": {"name": "r²SCAN+U (U = 3 eV on Cu), with Löwdin's projections of the states", "program": "our DFT code", "known_error": "In our tests on eleven compounds of Cr to Ni, VASP's U, which acts on other orbitals than our DFT code's, gave the d states 1 to 9 points more of the valence edge, in one made the lowest empty state another band's, and moved the d states' centre up by up to 0.4 eV and the anion's p down by up to 0.6 in the five where those were compared, while another choice of orbitals often changes a share by 10 to 60% of itself."}, "notes": ["Our DFT code projects the states on free atoms' orbitals, made orthogonal by Löwdin's method, and our own script averages over energy, so counts and shares are approximate.", "A shell's centre is the mean energy of the middle 80% of its filled states, over all its element's atoms, and its marks are the means around their 10% and 90% points. Its count includes its share of the bonds, so a formally empty shell has one too.", "What a shell has below the lowest energy that is counted, as in the 2s bands of N, O and F, is left out, so its count can be short.", "Energies are from the valence-band top, and states are counted down to −12 eV. A shell may have gaps between its marks, so its centre is a mean and needn't be a level. Weight in a distant band can pull a mark far out, and the centre too.", "The U lowers the filled states of the shell that it acts on and raises the empty ones, so these figures depend on its size.", "The shares of the highest filled and the lowest empty state are means over any states that are degenerate with them. Those within 0.3 eV can differ, since a flatter band nearby can outweigh that state.", "The rest of the states lies in shells that aren't named, such as most elements' outer s, or in no orbital, as between the atoms. Most metals' empty p shells aren't projected on, so their neighbours' counts and shares take in part of that weight.", "The remaining notes are on the crystal's structure and ground state.", "In our tests on ten oxides and oxychlorides of divalent Cu, the gap in r²SCAN with a U missed measured ones by 0.4 eV on average, and was from 1.0 too narrow to 0.4 too wide.", "r²SCAN+U can choose the wrong magnetic order, or give one to a crystal that really has none."], "caution": "The crystal's structure or ground state is in some doubt; see the notes after the results.", "structure": {"cell": {"a": 9.786, "b": 3.78, "c": 6.421, "beta": 113.42}, "sites": [["Cu", "2a", 0, 0, 0], ["Nb", "4i", 0.1844, 0, 0.6529], ["O", "4i", 0.0131, 0, 0.7142], ["O", "4i", 0.3044, 0, 0.4294], ["O", "4i", 0.3453, 0, 0.9136]], "relaxed_in": "r²SCAN+U (U = 3 eV on Cu)", "starting_structure": "a calculated one from the Open Quantum Materials Database"}, "values": {"filled_shells": {"Cu 3d": {"electrons_per_atom": 9.1, "centre_eV": -3.0, "lower_mark_eV": -4.7, "upper_mark_eV": -1.1}, "Nb 4d": {"electrons_per_atom": 2.5, "centre_eV": -3.42, "lower_mark_eV": -5.1, "upper_mark_eV": -1.1}, "O 2p": {"electrons_per_atom": 4.9, "centre_eV": -2.23, "lower_mark_eV": -4.7, "upper_mark_eV": -0.5}}, "shares_within_0.3_eV_of_the_valence_band_top_percent": {"O 2p": 78, "Cu 3d": 15, "Nb 4d": 4, "the rest": 3}, "shares_within_0.3_eV_of_the_conduction_band_bottom_percent": {"Cu 3d": 65, "O 2p": 19, "Nb 4d": 8, "the rest": 8}, "shares_of_the_highest_filled_state_percent": {"O 2p": 87, "Cu 3d": 9, "Nb 4d": 2, "the rest": 2}, "shares_of_the_lowest_empty_state_percent": {"Cu 3d": 69, "O 2p": 14, "Nb 4d": 6, "the rest": 12}}, "ground_state": {"method": "r²SCAN+U", "program": "our DFT code", "energy_above_hull_meV_per_atom": 48, "magnetic_order": "antiferromagnetic"}, "notes_on_the_results": {"notes": ["The remaining notes are on the crystal's structure and ground state.", "The crystal lies 48 meV per atom above another structure of this formula, a measured one (COD 1006090) in space group P2_1/c.", "The electrons with a U may settle in several states, and this is the lowest that a search found in this cell."]}, "run_times": {"this_property": ["Our DFT code, r²SCAN+U single point with density of states (18 atoms, 7×7×7 k-mesh, 16×16×16 k-mesh for the density of states, spin-polarised): 2.4 min on 16 vCPUs (AMD EPYC)."]}}